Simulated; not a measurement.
{"formula": "Y2Co2Ag", "space_group": "Cmmm", "property": "relaxed structure and formation energy", "method": {"name": "r²SCAN", "program": "dft", "known_error": "On magnetic metals in our tests, it missed measured formation enthalpies by 0.08 eV per atom and volumes by 2% on average. Its competing phases and elements may have used any of our builds. Put on one zero, their energies agreed within 0.13 meV per atom in nine of ten, but about one magnetic run in fifty ended in another state."}, "notes": ["A learned potential took the relaxation's first steps, and DFT finished it. No distortion of lower symmetry was looked for, except any that an order of spins or orbitals brings, so the crystal may be unstable against one.", "The hull is built from a list of measured and predicted phases of these elements, in the same method. Most of those were relaxed by a learned potential and then loosely by DFT, which in a few left the potential's cell as it was.", "In our tests the cohesive energies of 22 transition metals missed by 0.4 eV per atom on average, and a compound carries its elements' errors in proportion.", "The states at the Fermi level are averaged over about 0.1 eV.", "The formation energy is relative to hcp Y (ferromagnetic in r²SCAN, unlike the real metal; the moments lower that metal by about 40 meV per Y atom), ferromagnetic fcc Co (lower in r²SCAN than its usual form) and fcc Ag.", "Our list of phases has no other structure of this formula, so none was compared.", "r²SCAN puts the magnetic metals Cr, Fe and Co too low in energy beside many of their compounds, so one that has been made can seem unstable, most of all where that element is among its competing phases. In our tests, the formation energies of CoSb, Co₂P, Zr₂Co, HfCo₂, FeGe, FeSi and Cr₃Si lay about 0.1 to 0.2 eV per atom above measured ones, but those of Pt's alloys with Cr or Fe (CrPt₃, FePt, FePt₃ and Fe₃Pt) lay about as far below.", "r²SCAN can give a metal moments that are too large, or that the real one lacks, and can choose the wrong order."], "structure": {"cell": {"a": 3.809, "b": 13.494, "c": 3.908}, "sites": [["Y", "4i", 0, 0.1325, 0], ["Co", "4j", 0, 0.2908, 0.5], ["Ag", "2c", 0.5, 0, 0.5]], "relaxed_in": "r²SCAN", "before_relaxation": {"source": "a calculated one from the Alexandria database", "space_group": "Cmmm", "cell": {"a": 3.813, "b": 13.616, "c": 3.864}, "sites": [["Y", "4i", 0, 0.1347, 0], ["Co", "4j", 0, 0.292, 0.5], ["Ag", "2c", 0.5, 0, 0.5]]}}, "values": {"formation_energy_eV_per_atom": -0.163, "energy_above_hull_meV_per_atom": 46, "cohesive_energy_eV_per_atom": 4.28, "band_gap_eV": 0.0, "states_at_fermi_level_per_eV_per_atom": 0.38, "unenhanced_sommerfeld_coefficient_mJ_per_K2_per_mol_of_atoms": 0.89, "density_g_per_cm3": 6.67, "volume_Å3_per_atom": 20.08, "magnetic_order": "antiferromagnetic", "kind_of_order_is_decided_in_this_method": true, "net_moment_μB_per_formula_unit": 0.0, "dimensions_of_bonding": 3, "is_polar": false, "nearest_neighbours_Å": {"Co–Co": 2.2, "Co–Ag": 2.82, "Y–Co": 2.9}, "neighbours": {"Y": "6 Co (2 at 2.90 and 4 at 2.92 Å), 4 Ag at 3.26 Å and 7 Y at 3.58 to 3.91 Å", "Co": "2 Co at 2.20 Å (120° apart), 1 Ag at 2.82 Å and 6 Y (2 at 2.90 and 4 at 2.92 Å)", "Ag": "2 Co at 2.82 Å (180° apart) and 8 Y at 3.26 Å"}, "shortest_distances_of_other_pairs_Å": {"Ag–Ag": 3.81}, "lowest_mixture_of_other_formulas": [{"formula": "Y3Co8", "space_group": "Im-3m", "share_of_atoms": 0.44, "formation_energy_eV_per_atom": -0.14, "structure_is_by_analogy": true}, {"formula": "YAg", "space_group": "Pm-3m", "share_of_atoms": 0.4, "formation_energy_eV_per_atom": -0.323, "structure_is_from": "the Materials Project"}, {"formula": "YCo", "space_group": "R-3m", "share_of_atoms": 0.16, "formation_energy_eV_per_atom": -0.116, "structure_is_from": "the Materials Project"}], "energy_above_that_mixture_meV_per_atom": 46}, "run_times": {"relaxation_and_ground_state": ["The learned potential PET-OMat, first guess at the structure, which DFT may not use (5 atoms): 9 s on 4 vCPUs (AMD EPYC).", "r²SCAN single point, 14 runs: from 8 s (5 atoms, 120 k-points, spin-polarised) to 56 s (10 atoms, 240 k-points, spin-polarised, light settings) on 4 vCPUs (AMD EPYC), summing to 5.8 min.", "r²SCAN single point, 5 runs (10 atoms, spin-polarised): from 10 s (240 k-points, light settings) to 20 s (540 k-points) on 16 vCPUs (AMD EPYC), summing to 69 s.", "r²SCAN relaxation, 4 runs (spin-polarised): from 14 s (5 atoms, 400 k-points, 5 steps) to 33 s (10 atoms, 240 k-points, 6 steps) on 16 vCPUs (AMD EPYC), summing to 89 s.", "r²SCAN relaxation (5 atoms, 400 k-points, 6 steps): 17 s on 4 vCPUs (AMD EPYC).", "r²SCAN relaxation (10 atoms, 240 k-points, spin-polarised, 8 steps): 2.0 min on 16 vCPUs (AMD EPYC).", "r²SCAN single point with band energies (10 atoms, 540 k-points, bands at 193 k-points, spin-polarised): 29 s on 16 vCPUs (AMD EPYC).", "Together these used 1.8 vCPU-hours."]}}